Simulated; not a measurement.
{"formula": "NiF2", "space_group": "P4_2/mnm", "property": "magnetic ordering temperature, exchange couplings and magnons", "method": {"name": "r²SCAN+U (U = 2.4 eV on Ni) fit to collinear orders' energies, with a classical Monte Carlo", "program": "The DFT code and UppASD 6.0.2", "known_error": "On oxides and fluorides with a U it was mostly too low, and came within a quarter of the measured ordering temperature for 7 of 9 in our first test but only 1 of 11 in a second, where it gave 0.1 to 2 times the measured one, and it was far too high for a ferromagnetic iodide."}, "notes": ["The couplings are from the energies of collinear orders, with the relaxed crystal held. 19 runs were made, in cells of up to 24 atoms. The k-meshes have 32 to 128 points.", "The magnons are from linear spin-wave theory without anisotropy.", "The Curie–Weiss temperature is much rougher than an ordering temperature, and can have the wrong sign where couplings compete.", "A coupling's neighbours are the number of such pairs that an atom of its first site has, on average.", "With the same couplings, quantum spins S would have mean-field and Curie–Weiss temperatures (S + 1)/S times as large as these classical ones.", "With a U the couplings and magnons may still be too strong. Classical spins order too low, which can hide that in the temperature.", "The remaining notes are on the crystal's structure and ground state.", "In our tests on five chlorides and bromides, the gap in r²SCAN with a U was up to 1.5 eV too narrow. We have tested no fluoride, whose gap may be several eV too narrow.", "r²SCAN+U can choose the wrong magnetic order, or give one to a crystal that really has none."], "values": {"neel_temperature_K": 53, "mean_field_temperature_K": 71, "curie_weiss_temperature_K": -82, "model_keeps_the_order": true, "magnon_bandwidth_meV": 19, "fastest_magnon_speed_km_per_s": 6.5, "slowest_magnon_speed_km_per_s": 3.9, "mean_spins_with_what_they_induce_μB": {"Ni": 2.0}, "chief_couplings": [{"pair": "Ni–Ni", "distance_Å": 3.08, "neighbours": 2, "spins": "parallel", "J_meV": -0.13}, {"pair": "Ni–Ni", "distance_Å": 3.64, "neighbours": 8, "spins": "opposed", "J_meV": -2.5}, {"pair": "Ni–Ni", "distance_Å": 5.59, "neighbours": 8, "spins": "parallel", "J_meV": -0.06}, {"pair": "Ni–Ni", "distance_Å": 5.68, "neighbours": 8, "spins": "opposed", "J_meV": 0.01}, {"pair": "Ni–Ni", "distance_Å": 6.17, "neighbours": 2, "spins": "parallel", "J_meV": -0.06}, {"pair": "Ni–Ni", "distance_Å": 6.59, "neighbours": 2, "spins": "parallel", "J_meV": -0.28}]}, "measured": ["The measured magnetic order is antiferromagnetic, with canted moments, at low temperature (quoted by Hutchings et al., Physical Review B, 1970).", "The measured Néel temperature is 73 K, on a bulk sample (quoted by Van Haren et al., arXiv:2209.00155, 2022).", "A real order can be non-collinear, or repeat over a longer distance than any of the few arrangements that are calculated.", "Measured: Curie-Weiss temperature -115 K.", "Measured: Curie-Weiss temperature -116 K (tetragonal).", "Measured: Néel temperature 73 K (to weak ferromagnet)."], "structure": {"cell": {"a": 4.66, "c": 3.084}, "sites": [["Ni", "2a", 0, 0, 0], ["F", "4f", 0.3035, 0.3035, 0]], "relaxed_in": "r²SCAN+U (U = 2.4 eV on Ni)", "starting_structure": "a measured one from the Crystallography Open Database"}, "ground_state": {"method": "r²SCAN+U", "program": "dft", "energy_above_hull_meV_per_atom": 0, "magnetic_order": "antiferromagnetic"}, "notes_on_the_results": {"notes": ["They are fitted to E = −Σ J e·e over pairs of unit vectors, so a positive J favours parallel spins. There are 7 couplings, out to 6.6 Å, which take in those of longer bonds. Of the couplings, 1 is too small to tell from none, and taken as none. The fit misses the energies by 0.02 meV per spin, where those energies span 20 meV per spin.", "All of one atom's couplings add up to: Ni +18.5 meV. In such a sum each counts as positive where it favours this order. In the model, parallel spins lie 20 meV per spin above this order, with the structure held.", "In the model this order is stable against every small turn, so no spiral, canting or other order lies lower."]}, "run_times": {"this_property": ["r²SCAN+U single point, 19 runs (spin-polarised): from 9 s (12 atoms, 72 k-points) to 75 s (24 atoms, 32 k-points) on 4 vCPUs, summing to 9.8 min.", "UppASD, classical Heisenberg Monte Carlo temperature scan with the model's ground state and spin waves (2 spins and 30 couplings per cell, supercells of some thousands of spins): 19 s on 16 vCPUs (AMD EPYC).", "Together these used 44 vCPU-minutes."]}}